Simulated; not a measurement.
{"formula": "Cs2TlInBr6", "space_group": "P2_1/c", "property": "relaxed structure and formation energy", "method": {"name": "r²SCAN+rVV10", "program": "our DFT code"}, "notes": ["A learned potential took the relaxation's first steps, and DFT finished it. No distortion of lower symmetry was looked for, except any that an order of spins or orbitals brings, so the crystal may be unstable against one.", "The values with spin–orbit coupling rest on a further run, with no atom moved. All the others leave it out. In our tests on six compounds, our DFT code and VASP differed by 0.01 eV per atom on average in the coupling's effect on the formation energy.", "The hull is built from a list of measured and predicted phases of these elements, in the same method. Most of those were relaxed by a learned potential and then loosely by DFT, which in a few left the potential's cell as it was.", "Without spin–orbit coupling, which lowers free atoms of Tl, Pb, Bi and Po, the cohesive energy is too high.", "A label such as Br1 counts that element's sites, in the structure's order.", "The formation energy is relative to bcc Cs, hcp Tl, fcc In and solid Br₂.", "Without spin–orbit coupling, the gap in r²SCAN+rVV10 of a halide of Tl or Pb is typically about 10% too narrow.", "With spin–orbit coupling a gap in r²SCAN+rVV10 is usually too narrow, so it needn't be nearer the real one than the gap without."], "values": {"formation_energy_eV_per_atom": -1.453, "energy_above_hull_meV_per_atom": 23, "cohesive_energy_eV_per_atom": 3.0, "band_gap_eV": 2.18, "gap_is_direct": false, "least_direct_gap_eV": 2.75, "density_g_per_cm3": 4.69, "volume_Å3_per_atom": 37.65, "magnetic_order": "none", "formation_energy_with_spin_orbit_eV_per_atom": -1.434, "band_gap_with_spin_orbit_eV": 2.07, "least_direct_gap_with_spin_orbit_eV": 2.63, "dimensions_of_bonding": 3, "is_polar": false, "nearest_neighbours_Å": {"In–Br": 2.69, "Tl–Br": 3.14, "Cs–Br": 3.62}, "neighbours": {"Cs": "10 Br at 3.62 to 4.53 Å [2 more Br at 4.91 to 4.99 Å]", "Tl": "6 Br (2 at 3.14, 2 at 3.15 and 2 at 3.16 Å) [TlBr₆ octahedron]", "In": "6 Br at 2.69 Å [InBr₆ octahedron]", "Br1": "1 In at 2.69 Å, 1 Tl at 3.15 Å (In–Br–Tl 163°) and 4 Cs (2 at 3.71 to 3.72 and 2 at 4.33 to 4.53 Å)", "Br2": "1 In at 2.69 Å, 1 Tl at 3.16 Å (In–Br–Tl 155°) and 3 Cs (1 at 3.62, 1 at 3.90 and 1 at 3.91 Å)", "Br3": "1 In at 2.69 Å, 1 Tl at 3.14 Å (In–Br–Tl 157°) and 3 Cs (1 at 3.71, 1 at 3.81 and 1 at 4.00 Å)"}, "lowest_mixture_of_other_formulas": [{"formula": "Cs3In2Br9", "space_group": "P6_3/mmc", "share_of_atoms": 0.467, "formation_energy_eV_per_atom": -1.537, "structure_is_from": "Alexandria"}, {"formula": "Cs3InBr6", "space_group": "P4_2/m", "share_of_atoms": 0.333, "formation_energy_eV_per_atom": -1.702, "structure_is_by_analogy": true}, {"formula": "TlBr", "space_group": "Pm-3m", "share_of_atoms": 0.2, "formation_energy_eV_per_atom": -0.954, "structure_is_from": "the Materials Project"}], "energy_above_that_mixture_meV_per_atom": 23}, "structure": {"cell": {"a": 7.988, "b": 8.167, "c": 14.08, "beta": 124.93}, "sites": [["Cs", "4e", 0.2664, 0.0528, 0.7508], ["Tl", "2a", 0, 0, 0], ["In", "2d", 0.5, 0, 0.5], ["Br", "4e", 0.2155, -0.0027, 0.27], ["Br", "4e", 0.2544, 0.6841, 0.0297], ["Br", "4e", 0.3399, 0.2263, 0.0235]], "relaxed_in": "r²SCAN+rVV10", "before_relaxation": {"source": "a calculated one from the Alexandria database", "space_group": "P2_1/c", "cell": {"a": 8.213, "b": 8.394, "c": 14.315, "beta": 124.82}, "sites": [["Cs", "4e", 0.2647, 0.0532, 0.7512], ["Tl", "2a", 0, 0, 0], ["In", "2d", 0.5, 0, 0.5], ["Br", "4e", 0.209, 0.0073, 0.2723], ["Br", "4e", 0.2648, 0.686, 0.0336], ["Br", "4e", 0.3475, 0.2317, 0.0319]]}}, "notes_on_the_results": {"notes": ["Through its 6 Br, Tl shares corners with 6 In. Through its 6 Br, In shares corners with 6 Tl. That count leaves out Cs.", "Another structure of this formula, one from the Materials Project in space group Fm-3m, lies 7 meV per atom above the crystal.", "No moments survive from a start with parallel spins.", "The band gap is indirect, from Γ to the zone-boundary point k = (0.5, 0, −1). The least direct gap lies at the zone-boundary point k = (0.5, 0, −1). Here k is in the reciprocal axes of the conventional cell."], "on_the_method": {"known_error": "On compounds with a large volume per atom in our tests, it missed measured formation enthalpies by 0.06 eV per atom and volumes by 1.7% on average. Its competing phases and elements may have used any of our builds. Put on one zero, their energies agreed within 0.13 meV per atom in nine of ten, but about one magnetic run in fifty ended in another state."}}, "run_times": {"relaxation_and_ground_state": ["The learned potential PET-MAD, first guess at the structure, which DFT may not use (20 atoms): 8 s on 4 vCPUs (Intel Xeon).", "Our DFT code, r²SCAN+rVV10 single point (20 atoms, 18 k-points, spin-polarised): 13 s on 16 vCPUs (Intel Xeon).", "Our DFT code, r²SCAN+rVV10 single point (20 atoms, 8 k-points): 12 s on 4 vCPUs (Intel Xeon).", "Our DFT code, r²SCAN+rVV10 relaxation, 2 runs (20 atoms): 20 s (60 k-points, 2 steps) and 33 s (18 k-points, 7 steps) on 16 vCPUs (Intel Xeon).", "Our DFT code, r²SCAN+rVV10 single point with band energies, 3 runs (20 atoms, 18 k-points): from 13 s (bands at 9 k-points) to 21 s (bands at 36 k-points) on 16 vCPUs, summing to 50 s.", "Our DFT code, r²SCAN+rVV10+SOC single point with band energies, 2 runs (20 atoms, 8 k-points): 34 s (with a search for the band edges over many further k-points) and 48 s (bands at 11 k-points) on 16 vCPUs (Intel Xeon).", "Together these used 54 vCPU-minutes."]}}